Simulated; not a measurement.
{"step": "SiHCl2* → SiCl2* + H*", "face": "C54-TiSi₂(131)", "about": "Part of a network of reactions for the thermal atomic layer deposition of TiSi2 on itself. The slab was cut from the crystal at rev-vdW-DF2's lattice (a = 4.805, b = 8.267, c = 8.541 Å), and is 7.5 Å thick, with its lowest 50% of atoms held and Si and Ti outermost. In rev-vdW-DF2 its surface energy is 10% above that of the lowest face that was tried, (111), at chemical potentials midway between those of the film's equilibria with its two neighbouring solids. In rev-vdW-DF2's tests of this slab with Cl, CO and an adatom, a finer k-mesh than the energies' moved an energy of adsorption by up to 0.01 eV (0.8%), a wider cell (where the site was the same) by 0.008 eV (0.5%), and more held layers by 0.01 eV (0.7%), where the percentages are of those energies' mean size. By rev-vdW-DF2's static energies this ending would take up more Si even at the film's Si-poor limit, so a lone fragment here binds to a face that would probably be partly covered. The film is taken to be this form of the crystal, though it may grow in another, or be amorphous.", "method": "Plane-wave PAW DFT in our DFT code. rev-vdW-DF2 made the structures and vibrations, from starts that learned potentials proposed, and r²SCAN+rVV10, optB88-vdW and RPBE are single points on those structures. optB88-vdW is close kin to rev-vdW-DF2, so their agreement shows little, and RPBE has no dispersion, so it binds large fragments too weakly. A star marks what is adsorbed. Each fragment is alone in its cell on a clean face, where a film that grows is crowded and rough. Energies are electronic, with no zero-point energy unless they say so. The slab is Ti24Si48, with its lowest 36 atoms held, in a cell of 1.11 nm² by 25 Å, with a dipole correction. Its k-mesh is 2×2 shifted for structures and 3×3 shifted for energies, which are extrapolated from a Gaussian smearing of 0.2 eV. Each energy had a search for lower electronic states. rev-vdW-DF2's also tested for a magnet, and the other methods have spin only where it found one. Wavenumbers are with the slab held still, so by the reduced mass the stretch of a bond to one of its atoms is too low, by up to about half where that atom is much the lighter. Reactants and products are each at their lowest found, and apart, from runs that aren't among those timed here. Atoms count as bonded within 1.22 times the sum of their covalent radii plus 0.1 Å, and hollows of different stacking aren't told apart.", "search": "The learned potential PET-MAD began 18 scans and 40 guesses with the bonds half made, and refined the lowest, which it also tried at 24 other places. Another learned potential climbed from 32 copies of the lowest tops. DFT tried 1 of the lowest paths, and a lower one may exist. Moves between sites and conformers are taken to be faster than the step. One calculator jumped between all these structures, which is the likely cause of any warning on its trajectory's energy.", "known_errors": ["Against 15 barriers of small molecules on Ru, Rh, Ir and NiAl, derived from measurements (three are those of functionals that match molecular beams, one of them RPBE), the mean absolute error was 0.41 eV (46% of the mean size) in rev-vdW-DF2, 0.50 (55%) in r²SCAN+rVV10, 0.35 (39%) in optB88-vdW and 0.16 (18%) in RPBE. On average rev-vdW-DF2 put the 7 from the gas 0.56 eV (77%) too low, the 5 splittings on the surface 0.29 eV (31%) too low and the 3 recombinations 0.28 eV (22%) too high. In rev-vdW-DF2, 29 differences between them of over 0.2 eV (0.87 on average) were 58% off, and 86% had the right sign. So rev-vdW-DF2 missed our pass mark (0.2 eV and 25%, with differences under 50% off and 85% right in sign). RPBE met it. Trends between faces are barely tested. No measured case had a halogen, a precursor or a large ligand, or was on Mo or a silicide.", "A random 162 steps were searched again on PET-MAD alone, about three times as hard and from another seed. In rev-vdW-DF2 its top was over 0.1 eV lower (about 14% of a typical barrier) in 24, and that much higher in 11. Only 10 of the lower ones were converged saddles that lead to the products, and those were at most 0.5 eV lower.", "As a test of the program alone, VASP made r²SCAN+rVV10 single points on the same structures for 1099 steps of smaller fragments without spin. Its barriers differed from our DFT code's by a mean 0.004 eV (0.6% of their mean size), and by at most 0.03."], "outcome": "The top is a saddle that was converged on DFT's forces, with a negative curvature along its mode. DFT relaxations from its two sides gave the structures before and after it. Those could stop at 0.05 eV/Å, so either may be a shelf and no true minimum.", "top_above_the_reactants_eV": {"rev-vdW-DF2": 0.69, "r²SCAN+rVV10": 0.72, "optB88-vdW": 0.75, "RPBE": 0.57, "range": "0.18 eV, 26% of their mean size (0.06 eV without RPBE)"}, "reaction_energy_eV": {"rev-vdW-DF2": -0.32, "r²SCAN+rVV10": -0.48, "optB88-vdW": -0.25, "RPBE": -0.33, "range": "0.23 eV, 67% of their mean size (0.23 eV without RPBE)", "signs": "agree"}, "rates": {"about": "By transition-state theory, at kT/h over the highest in free energy of the top and the two sides, with no tunnelling, diffusion or count of equivalent paths. Where two fragments meet, a constant is per site, and is to be multiplied by both coverages. The adsorbate's atoms vibrate harmonically on a rigid slab, with imaginary modes and those under 50 cm⁻¹ raised to that, which understates the entropy of what is loosely bound.", "°C": [200, 300, 400], "forward": {"rev-vdW-DF2_zero_point_change_to_the_top_eV": -0.08, "rev-vdW-DF2_prefactor_over_the_top_at_300_°C_per_s": "1.3e+13", "log10_rate_constant_per_s": {"rev-vdW-DF2": [6.6, 7.8, 8.6], "r²SCAN+rVV10": [6.3, 7.6, 8.4], "optB88-vdW": [6.0, 7.3, 8.2], "RPBE": [7.9, 8.9, 9.6], "range": [1.9, 1.6, 1.4], "range_without_RPBE": [0.6, 0.5, 0.4]}}, "backward": {"rev-vdW-DF2_zero_point_change_to_the_top_eV": -0.05, "rev-vdW-DF2_prefactor_over_the_top_at_300_°C_per_s": "1.8e+13", "log10_rate_constant_per_s": {"rev-vdW-DF2": [2.9, 4.8, 6.1], "r²SCAN+rVV10": [1.0, 3.2, 4.7], "optB88-vdW": [3.1, 4.9, 6.2], "RPBE": [4.2, 5.8, 7.0], "range": [3.2, 2.6, 2.3], "range_without_RPBE": [2.1, 1.7, 1.5]}}}, "in_rev-vdW-DF2": {"apart": {"SiHCl2*": "Cl to 1 Ti (×2); Si to 2 Si and 2 Ti", "SiCl2*": "Cl to 1 Ti (×2); Si to 3 Si and 2 Ti", "H*": "H to 2 Ti"}, "along_the_path": {"before": {"eV_against_the_top_on_the_structures_mesh": -0.45, "parting_Si2–H3_Å": 1.61, "bonded": "Cl to 1 Ti; Si to 2 Si and 2 Ti; H to 1 Ti"}, "top": {"eV_against_the_top_on_the_structures_mesh": 0.0, "parting_Si2–H3_Å": 2.21, "bonded": "Cl to 1 Ti; Si to 2 Si and 2 Ti; H to 1 Ti"}, "after": {"eV_against_the_top_on_the_structures_mesh": -0.04, "parting_Si2–H3_Å": 2.64, "bonded": "Cl to 1 Ti; Si to 2 Si and 2 Ti; H to 1 Si and 1 Ti"}}, "at_the_top": {"bonds_to_the_slab_Å": {"Cl1–Ti(s)": [2.49], "Si2–Ti(s)": [2.61, 2.67], "Si2–Si(s)": [2.62, 2.81], "H3–Ti(s)": [1.88]}, "own_bonds_Å": {"Cl1–Si2": 2.28, "Si2–Cl4": 2.1}, "bader_charge_e": -0.92, "bader_charges_e": {"Cl1": -0.69, "Si2": 0.89, "H3": -0.4, "Cl4": -0.72}, "work_function_eV": {"clean": 4.38, "with_it": 4.89}, "d_band_centre_of_the_bonded_atoms_when_clean_eV": 1.04, "largest_move_of_a_slab_atom_Å": 0.27, "wavenumbers_cm-1": "626i 46 72 104 111 173 202 210 311 474 615 1275", "structure_Å": "Cl1 0.00 0.00 2.24; Si2 2.13 0.44 1.53; H3 1.25 2.44 1.18; Cl4 2.96 0.53 3.46; Ti(s) -0.95 -0.68 0.03; Si(s) 1.07 0.55 -0.86; Ti(s) 3.57 -0.44 -0.53; Ti(s) 2.67 2.44 -0.06; Si(s) 1.53 -1.87 0.04"}}, "run_times": ["a search for a fragment's poses with the learned potential PET-MAD (76 atoms): 357 s on 16 vCPUs (Intel Xeon).", "a search for a step's saddles with the learned potential PET-MAD (76 atoms): 1,124 s on 16 vCPUs (AMD EPYC).", "rev-vdW-DF2 search for a saddle and its ends in our DFT code, with the learned potential PET-MAD choosing the steps (76 atoms): 688 s on 16 vCPUs (Intel Xeon).", "rev-vdW-DF2 relaxation of a slab in our DFT code (72 atoms): 31 s on 16 vCPUs (AMD EPYC).", "rev-vdW-DF2 single point on a slab in our DFT code, with a search for lower electronic states, 3 runs (72 to 76 atoms): 14 to 445 s each on 16 vCPUs (AMD EPYC, Intel Xeon).", "r²SCAN+rVV10 single point on a slab in our DFT code, with a search for lower electronic states, 2 runs (72 to 76 atoms): 104 to 117 s each on 16 vCPUs (AMD EPYC, Intel Xeon).", "optB88-vdW single point on a slab in our DFT code, with a search for lower electronic states, 2 runs (72 to 76 atoms): 29 to 31 s each on 16 vCPUs (AMD EPYC).", "RPBE single point on a slab in our DFT code, with a search for lower electronic states, 2 runs (72 to 76 atoms): 24 to 40 s each on 16 vCPUs (AMD EPYC, Intel Xeon).", "searches for saddles and their ends with a learned potential, and not DFT (76 atoms): 15 s on one shared H100.", "rev-vdW-DF2 force constants of an adsorbate by finite differences in our DFT code (76 atoms): 271 s on 16 vCPUs (AMD EPYC)."]}